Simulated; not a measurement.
{"formula": "In2GeSe", "space_group": "I-42d", "property": "point defect", "of": {"defect": "N on Se's site"}, "method": {"name": "HSE06 supercell at one k-point, with the atoms held where r²SCAN+rVV10 left them after a search in PBEsol, and corrected for its size", "program": "VASP 6.6.1, with our DFT code for the band gap and the permittivities, and pydefect 0.10.1 for the correction", "known_error": "Only two deep acceptors' levels were checked, which were 0.06 and 0.13 eV deeper than measured."}, "notes": ["Only the nearest neighbours are listed, so longer bonds may be left out.", "A shallow level's depth isn't the hybrid's own, since the model takes its mass and permittivity from the study in r²SCAN."], "caution": "Some of these results are doubtful; see the notes after them.", "values": {"host_band_gap_eV": 0.49, "stable_charges": [0, -1], "transition_levels": [{"charges": "0/-1", "above_valence_band_eV": 0.04, "below_conduction_band_eV": 0.45, "kind": "shallow acceptor"}]}, "structure": {"cell": {"a": 6.122, "c": 12.458}, "sites": [["In", "8d", 0.2283, 0.25, 0.125], ["Ge", "4a", 0, 0, 0], ["Se", "4b", 0, 0, 0.5]], "relaxed_in": "r²SCAN+rVV10", "starting_structure": "a calculated one from the Alexandria database"}, "ground_state": {"method": "r²SCAN+rVV10", "program": "our DFT code", "energy_above_hull_meV_per_atom": 15, "magnetic_order": "none"}, "notes_on_the_results": {"notes": ["Charges from +1 to −1 were calculated, in a supercell of 48 atoms whose images lie 11.5 Å apart. There, at one mean-value k-point, away from Γ, VASP relaxed ten defect structures with PBEsol, and then, with r²SCAN+rVV10, the best at each charge that the defect held. A relaxation stops, often at its first step in the second functional, once it is predicted to gain under 4 meV more in the first or 8 meV in the second, and that gain is counted. One that runs out of steps may have up to 50 meV left. The size correction (after Kumagai and Oba) uses a static permittivity of 15.5 to 17.1 by axis, from our DFT code's perturbation theory with r²SCAN. That functional gives this crystal a direct gap of only 0.24 eV, so the permittivity is a rough one, from a coarse k-mesh that avoids the points of high symmetry.", "VASP then ran HSE06 on two of the defect's structures and on the perfect cell, with the atoms held. Those are the states that were stable in r²SCAN or might become so, and the hybrid hasn't tested any other charge. The valence-band top is the perfect cell's highest level, moved by r²SCAN's step from its k-point to the true top, and the gap of 0.5 eV is HSE06's by our DFT code.", "As the Fermi level rises through the gap, the defect's charge goes from 0 to −1. (0/−1) is shallow: no deeper state of its hole was found, and a hydrogen-like model with a calculated band mass of 0.72 free-electron masses binds it by roughly 0.038 eV. No positive state was found to be stable in the gap.", "Counting from the valence-band top, the study from r²SCAN+rVV10's energies, in the same gap, has (0/−1) shallow, about 0.038 eV from the valence-band top by a hydrogen-like model.", "At a charge of −1, it has 4 In at 2.26 Å, where Se had 4 In at 2.74 Å.", "In HSE06 some of the charge is in a band at a charge of 0, so that state is left out.", "These further numbers aren't settled. A state at a charge of 0 isn't counted, since some of the charge is in a band. If it is counted, then by HSE06's own states, at 0 and −1, (0/−1) lies 0.15 eV above the valence-band top. The energy of so spread a hole depends on the cell. At its one k-point, the perfect crystal's highest filled level lies 0.10 eV below the valence-band top, and the hole gains up to 0.09 eV by exchange with itself.", "The remaining notes are on the crystal's structure and ground state.", "In r²SCAN+rVV10, a gap as narrow as this crystal's is often half the real one, or less."]}, "run_times": {"this_property": ["Our DFT code, r²SCAN single point, 2 runs (8 atoms): 6 s (36 k-points) and 12 s (200 k-points) on 4 vCPUs (AMD EPYC).", "Our DFT code, r²SCAN single point with band energies, 4 runs (8 atoms): from 7 s (75 k-points, bands at 4 k-points) to 19 s (5×5×5 k-mesh, bands at 70 k-points) on 4 vCPUs, summing to 47 s.", "Our DFT code, HSE06 single point with band energies, 2 runs (8 atoms, 75 k-points): 56 s (bands at 1 k-point) and 68 s (bands at 3 k-points) on 16 vCPUs (AMD EPYC).", "Our DFT code, r²SCAN DFPT permittivity and Born charges with their ground state (8 atoms, 32 k-points): 7.5 min on 4 vCPUs (Intel Xeon 6975P-C).", "Our DFT code, r²SCAN DFPT Γ-point phonons with their ground state (8 atoms, 32 k-points): 12 min on 4 vCPUs (Intel Xeon 6975P-C).", "pydefect, finite-size charge corrections, 10 runs: 2 to 3 s each on 4 vCPUs, summing to 24 s.", "Its runs, timed or not, include those on the perfect crystal, and the semilocal search for the defect's structures."]}}